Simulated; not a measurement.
{"material": "amorphous Si₇₀Ti₂₁Al₉ oxide", "nominal_atomic_percent": {"Al": 3.05, "O": 66.16, "Si": 23.69, "Ti": 7.11}, "how_its_cells_were_made": "The learned potential PET-MAD-S 1.6 cooled 6 melts of about 100 atoms (starting temperature 3700 to 4500 K) at 80 to 98 K/ps, with its pressure corrected to DFT's, to 45% of their starting temperature, and then to 300 K in a few ps. VASP, in r²SCAN+rVV10 without spin, then relaxed each glass's atoms and volume at 0 K. Springs kept the hot anions from pairing. So fast a quench leaves more disorder than a real glass has, and the composition may really crystallise or unmix.", "cell": "Number 1 of 6. One cell's values scatter about the glass's.", "atoms_in_the_cell": {"Al": 4, "O": 68, "Si": 24, "Ti": 7}, "structure": {"method": "A learned potential's quench, last relaxed in r²SCAN+rVV10 by our DFT code.", "cubic_cell_side_angstrom": 11.516, "positions_angstrom": {"Al": [[6.88, 2.65, 0.23], [9.33, 7.11, 7.49], [4.88, 4.44, 5.62], [6.31, 6.77, 2.21]], "O": [[2.72, 1.31, 7.43], [10.7, 6.16, 7.95], [2.69, 8.66, 10.99], [7.78, 9.32, 4.6], [8.22, 3.73, 0.1], [11.41, 1.54, 7.42], [6.3, 2.71, 2.04], [3.65, 3.5, 2.13], [10.49, 4.8, 1.03], [1.58, 4.49, 0.77], [0.26, 9.35, 4.65], [11.1, 0.36, 4.97], [7.45, 1.06, 11.27], [2.77, 7.11, 1.5], [5.73, 5.23, 1.65], [6.19, 11.21, 9.41], [4.74, 10.94, 7.01], [2.58, 10.02, 5.81], [5.31, 4.2, 4.01], [0.36, 11.26, 0.15], [6.39, 7.76, 5.81], [11.48, 4.8, 10.12], [9.16, 1.54, 6.28], [4.52, 6.77, 8.31], [3.92, 4.25, 9.09], [8.68, 4.03, 6.97], [9.06, 8.67, 8.18], [1.19, 4.21, 7.91], [1.38, 1.95, 9.81], [10.64, 3.37, 5.12], [8.77, 11.19, 9.27], [6.17, 5.15, 6.58], [0.7, 11.14, 2.77], [0.93, 5.16, 5.19], [1.11, 3.49, 3.18], [2.97, 6.11, 3.82], [5.09, 9.71, 0.4], [7.75, 0.43, 3.7], [0.63, 6.8, 0.02], [1.72, 2.68, 5.56], [9.19, 2.65, 2.23], [6.63, 3.86, 8.77], [9.73, 10.31, 3.22], [7.54, 6.83, 3.49], [6.8, 7.7, 0.83], [3.53, 0.77, 4.96], [8.95, 7.17, 5.78], [5.17, 10.13, 4.81], [8.01, 3.19, 4.64], [3.56, 10.94, 10.07], [1.72, 6.42, 8.85], [7.7, 10.65, 6.91], [1.81, 7.52, 5.79], [10.26, 10.74, 7.15], [2.62, 8.68, 3.59], [6.07, 8.88, 7.95], [1.74, 1.95, 1.18], [4.88, 1.9, 8.8], [3.4, 5.43, 6.23], [2.77, 10.7, 1.1], [7.6, 9.9, 11.14], [4.97, 7.62, 2.95], [5.43, 3.2, 11.01], [10.57, 2.39, 0.05], [7.78, 6.22, 8.12], [4.34, 2.94, 6.21], [0.82, 8.96, 1.32], [7.19, 9.97, 2.14]], "Si": [[1.73, 7.86, 0.53], [7.53, 11.29, 10.33], [7.35, 4.69, 7.61], [5.22, 3.33, 9.45], [1.79, 8.91, 4.95], [3.13, 1.96, 5.97], [2.24, 6.07, 5.23], [0.68, 3.63, 4.72], [0.39, 5.45, 8.69], [7.77, 7.64, 4.81], [6.64, 9.27, 0.75], [1.18, 10.53, 1.35], [11.17, 10.66, 3.9], [2.06, 3.39, 1.85], [3.42, 7.42, 2.93], [5.18, 3.97, 2.44], [3.95, 10.84, 5.56], [3.59, 9.99, 11.39], [8.11, 10.38, 3.37], [9.6, 3.44, 0.82], [0.28, 5.23, 0.14], [10.49, 0.64, 6.45], [9.17, 3.07, 5.76], [8.93, 10.24, 7.95]], "Ti": [[6.13, 7.19, 7.61], [7.76, 2.17, 3.19], [3.18, 5.61, 8.2], [0.6, 1.51, 11.39], [6.32, 9.73, 6.26], [4.62, 0.15, 8.78], [1.33, 2.34, 8.1]]}}, "density": {"method": "The volume that VASP's r²SCAN+rVV10 gave after the learned potential's quench.", "known_error": "It was 4% from the measured density (root mean square) in 45 oxide glasses and dense films.", "g_per_cm3": 2.4}, "thermal_conductivity": {"method": "Calculated by the harmonic theory of Allen and Feldman, in r²SCAN+rVV10 without spin, by our plane-wave PAW DFT code. That relaxed the cell's atoms again at its volume, to 0.003 eV/Å, and found its force constants by perturbation theory, at 500 eV and Γ. They were interpolated to 4×4×4 wavevectors, with the long-ranged forces of the Born charges. A mode's diffusivity sums its couplings to the others by the heat flux, and we gave that sum's delta function a Gaussian's standard deviation of 1.4 meV, which is four spacings of the lower half of the modes. The modes have Bose–Einstein statistics, and the structure is frozen at every temperature. Anharmonicity, the long free paths of sound waves, any electrons' heat and a film's interfaces are left out.", "known_error": "It usually reads low, and it failed its check on films. For about 55 bulk oxide glasses at room temperature, it gave a median 0.8 of the measured value, and 0.65 to 1.1 for eight in ten. About a quarter of those were measured as diffusivities, which we multiplied by our own heat capacities. For 19 oxide and nitride films the median was 0.8 too, but that range was 0.5 to 1.6, and it predicted the changes between one laboratory's films no better than assuming none. In–Zn and In–Ga–Zn oxides read 0.45 to 0.75, and no oxide of Hf or Zr could be checked. Other temperatures are nearly unchecked, and the cold values can be much lower still, as Si₃N₄'s was at 100 K.", "at_300_k_w_per_m_k": 0.858, "along_x_y_and_z_at_300_k_w_per_m_k": [0.892, 0.916, 0.767], "by_temperature_w_per_m_k": {"100 K": 0.449, "150 K": 0.61, "200 K": 0.72, "250 K": 0.799, "300 K": 0.858, "400 K": 0.941, "500 K": 0.992, "600 K": 1.03}}, "dielectric_response": {"method": "Perturbation theory in r²SCAN+rVV10 by our DFT code, on a shifted 2×2×2 mesh, with the ions' part from the harmonic modes at Γ. One soft mode can dominate that part in a cell.", "known_error": "These weren't themselves checked against measurements. In 356 oxide cells both constants were a median 2% above those of a method in VASP, whose static constant erred by about 25% against measured oxides. That one was 1.6 to 1.8 times too high for five of nine films with much La or Zr, and only 0.4 to 0.6 of the four highest measured constants, those of Nb₂O₅, SrTa₂O₆, LaLuO₃ and a bismuth borate.", "electronic_dielectric_constant": 2.49, "static_dielectric_constant": 5.12, "mean_born_charges_e": {"Al": 2.69, "O": -1.73, "Si": 3.34, "Ti": 3.82}}, "run_times": ["r²SCAN+rVV10 relaxation, perturbation theory with a field and Allen–Feldman sums in our DFT code (103 atoms): 479 s on 16 vCPUs (AMD EPYC)."]}